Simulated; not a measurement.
{"formula": "Na2LiP3O9·4H2O", "space_group": "P-1", "property": "electric field gradients and quadrupole couplings", "method": {"name": "r²SCAN", "program": "dft", "known_error": "In our tests on 74 crystals, 83 quadrupole couplings of various elements lay typically 10% from the measured ones, and within 25% four times in five, though small ones can be far off."}, "notes": ["The gradients are for atoms at rest. Vzz is the tensor's principal value of largest size. A coupling is the size of eQVzz/h, for the isotope's tabulated quadrupole moment Q (Stone, IAEA, INDC(NDS)-0833, 2021). A site's number counts its element's sites in the structure's order.", "Our tests had no ²H. Where water or a CH₃, NH₃ or NH₄ group turns, a measured coupling is an average, and can be far smaller.", "The remaining notes are on the crystal's structure and ground state.", "The gap in r²SCAN is typically 20 to 30% too narrow, by our tests."], "caution": "Some of these results are doubtful; see the notes after them.", "structure": {"cell": {"a": 6.88, "b": 9.333, "c": 9.785, "alpha": 94.95, "beta": 104.34, "gamma": 108.15}, "sites": [["Na", "2i", 0.0643, 0.4494, 0.3457], ["Na", "2i", 0.3124, 0.839, 0.5331], ["Li", "2i", 0.1268, 0.2409, 0.1145], ["H", "2i", 0.0317, 0.9505, 0.1366], ["H", "2i", 0.0728, 0.7194, 0.2078], ["H", "2i", 0.1799, 0.0583, 0.2795], ["H", "2i", 0.2383, 0.811, 0.8393], ["H", "2i", 0.241, 0.7123, 0.9554], ["H", "2i", 0.2937, 0.7063, 0.2322], ["H", "2i", 0.4112, 0.0623, 0.1804], ["H", "2i", 0.4663, 0.0489, 0.8235], ["P", "2i", 0.2255, 0.203, 0.5304], ["P", "2i", 0.3138, 0.2757, 0.8379], ["P", "2i", 0.4248, 0.5182, 0.6782], ["O", "2i", 0.0299, 0.2221, 0.442], ["O", "2i", 0.1426, 0.0508, 0.1752], ["O", "2i", 0.1417, 0.7329, 0.8764], ["O", "2i", 0.1605, 0.2387, 0.9251], ["O", "2i", 0.1818, 0.6983, 0.2789], ["O", "2i", 0.1887, 0.1682, 0.6834], ["O", "2i", 0.2654, 0.5812, 0.5987], ["O", "2i", 0.3139, 0.0917, 0.4733], ["O", "2i", 0.3351, 0.4443, 0.8047], ["O", "2i", 0.3463, 0.3864, 0.2631], ["O", "2i", 0.4195, 0.3662, 0.5826], ["O", "2i", 0.4449, 0.9426, 0.7886], ["O", "2i", 0.4724, 0.7405, 0.1124]], "relaxed_in": "r²SCAN", "starting_structure": "a measured one from the Crystallography Open Database"}, "values": {"sites": {"Na1": {"Vzz_1e21_V_per_m2": -0.62, "asymmetry": 0.58, "Vzz_axis": "towards a neighbouring O", "isotope": "23Na", "quadrupole_coupling_size_MHz": 1.56, "highest_NQR_line_MHz": 0.824}, "Na2": {"Vzz_1e21_V_per_m2": -0.4, "asymmetry": 0.96, "Vzz_axis": "towards a neighbouring O", "isotope": "23Na", "quadrupole_coupling_size_MHz": 1.0, "highest_NQR_line_MHz": 0.574}, "Li": {"Vzz_1e21_V_per_m2": -0.043, "asymmetry": 0.66, "isotope": "7Li", "quadrupole_coupling_size_MHz": 0.041, "highest_NQR_line_MHz": 0.022}, "H1": {"Vzz_1e21_V_per_m2": 3.57, "asymmetry": 0.12, "isotope": "2H", "quadrupole_coupling_size_MHz": 0.247, "highest_NQR_line_MHz": 0.192}, "H2": {"Vzz_1e21_V_per_m2": 3.88, "asymmetry": 0.13, "isotope": "2H", "quadrupole_coupling_size_MHz": 0.268, "highest_NQR_line_MHz": 0.21}, "H3": {"Vzz_1e21_V_per_m2": 3.46, "asymmetry": 0.12, "isotope": "2H", "quadrupole_coupling_size_MHz": 0.239, "highest_NQR_line_MHz": 0.186}, "H4": {"Vzz_1e21_V_per_m2": 3.27, "asymmetry": 0.12, "isotope": "2H", "quadrupole_coupling_size_MHz": 0.226, "highest_NQR_line_MHz": 0.176}, "H5": {"Vzz_1e21_V_per_m2": 3.74, "asymmetry": 0.12, "isotope": "2H", "quadrupole_coupling_size_MHz": 0.259, "highest_NQR_line_MHz": 0.201}, "H6": {"Vzz_1e21_V_per_m2": 3.69, "asymmetry": 0.13, "isotope": "2H", "quadrupole_coupling_size_MHz": 0.255, "highest_NQR_line_MHz": 0.199}, "H7": {"Vzz_1e21_V_per_m2": 3.51, "asymmetry": 0.13, "isotope": "2H", "quadrupole_coupling_size_MHz": 0.242, "highest_NQR_line_MHz": 0.19}, "H8": {"Vzz_1e21_V_per_m2": 3.75, "asymmetry": 0.13, "isotope": "2H", "quadrupole_coupling_size_MHz": 0.259, "highest_NQR_line_MHz": 0.203}, "P1": {"Vzz_1e21_V_per_m2": -8.48, "asymmetry": 0.72}, "P2": {"Vzz_1e21_V_per_m2": -7.21, "asymmetry": 0.76}, "P3": {"Vzz_1e21_V_per_m2": -8.47, "asymmetry": 0.72}, "O1": {"Vzz_1e21_V_per_m2": 7.73, "asymmetry": 0.17, "isotope": "17O", "quadrupole_coupling_size_MHz": 4.78, "highest_NQR_line_MHz": 1.43}, "O2": {"Vzz_1e21_V_per_m2": -13.0, "asymmetry": 0.84, "isotope": "17O", "quadrupole_coupling_size_MHz": 8.06, "highest_NQR_line_MHz": 2.19}, "O3": {"Vzz_1e21_V_per_m2": -13.3, "asymmetry": 0.78, "isotope": "17O", "quadrupole_coupling_size_MHz": 8.26, "highest_NQR_line_MHz": 2.26}, "O4": {"Vzz_1e21_V_per_m2": 8.25, "asymmetry": 0.12, "isotope": "17O", "quadrupole_coupling_size_MHz": 5.11, "highest_NQR_line_MHz": 1.53}, "O5": {"Vzz_1e21_V_per_m2": -14.2, "asymmetry": 0.77, "isotope": "17O", "quadrupole_coupling_size_MHz": 8.78, "highest_NQR_line_MHz": 2.41}, "O6": {"Vzz_1e21_V_per_m2": 13.0, "asymmetry": 0.57, "isotope": "17O", "quadrupole_coupling_size_MHz": 8.02, "highest_NQR_line_MHz": 2.28}, "O7": {"Vzz_1e21_V_per_m2": 8.08, "asymmetry": 0.13, "isotope": "17O", "quadrupole_coupling_size_MHz": 5.0, "highest_NQR_line_MHz": 1.5}, "O8": {"Vzz_1e21_V_per_m2": 7.96, "asymmetry": 0.08, "isotope": "17O", "quadrupole_coupling_size_MHz": 4.92, "highest_NQR_line_MHz": 1.48}, "O9": {"Vzz_1e21_V_per_m2": 12.7, "asymmetry": 0.56, "isotope": "17O", "quadrupole_coupling_size_MHz": 7.89, "highest_NQR_line_MHz": 2.25}, "O10": {"Vzz_1e21_V_per_m2": 8.19, "asymmetry": 0.21, "isotope": "17O", "quadrupole_coupling_size_MHz": 5.07, "highest_NQR_line_MHz": 1.51}, "O11": {"Vzz_1e21_V_per_m2": 12.5, "asymmetry": 0.49, "isotope": "17O", "quadrupole_coupling_size_MHz": 7.73, "highest_NQR_line_MHz": 2.22}, "O12": {"Vzz_1e21_V_per_m2": -13.6, "asymmetry": 0.78, "isotope": "17O", "quadrupole_coupling_size_MHz": 8.39, "highest_NQR_line_MHz": 2.3}, "O13": {"Vzz_1e21_V_per_m2": 7.94, "asymmetry": 0.03, "isotope": "17O", "quadrupole_coupling_size_MHz": 4.91, "highest_NQR_line_MHz": 1.47}}}, "ground_state": {"method": "r²SCAN", "program": "dft", "energy_above_hull_meV_per_atom": 26, "magnetic_order": "none"}, "notes_on_the_results": {"notes": ["Where the asymmetry is near 1, Vzz's sign and axis say little."]}, "run_times": {"this_property": ["r²SCAN single point with electric field gradients (54 atoms, 72 k-points): 25 s on 16 vCPUs (AMD EPYC)."]}}